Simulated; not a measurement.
{"formula": "Ir3Ga2Al", "space_group": "P4/mmm", "property": "orbital make-up of the electronic states", "method": {"name": "r²SCAN, with Löwdin's projections of the states", "program": "our DFT code", "known_error": "In our tests on 61 crystals, our DFT code and VASP agreed within 0.05 eV on a centre and 1 point on a share nine times in ten, but another choice of orbitals often changes a share by 10 to 60% of itself, and typically moves a centre by 0.1 eV, or by 0.3 for an early metal's d and 0.7 for a metal's p."}, "notes": ["Our DFT code projects the states on free atoms' orbitals, made orthogonal by Löwdin's method, and our own script averages over energy, so counts and shares are approximate.", "A shell's centre is the mean energy of the middle 80% of its filled states, over all its element's atoms, and its marks are the means around their 10% and 90% points. Its count includes its share of the bonds, so a formally empty shell has one too.", "Energies are from the Fermi level, and states are counted down to −12 eV, or −17 for Ga 4s, Ga 4p and Al 3p. A shell may have gaps between its marks, so its centre is a mean and needn't be a level. Weight in a distant band can pull a mark far out, and the centre too.", "Densities of states are of both spins, and are converged to about 5%, except beside narrow peaks and in dips. Those at the Fermi level are averaged over about 0.1 eV, so beside a steep edge they take in its tail.", "The rest of the states lies in shells that aren't named, such as most elements' outer s, or in no orbital, as between the atoms. Most metals' empty p shells aren't projected on, so their neighbours' counts and shares take in part of that weight.", "These states are calculated without spin–orbit coupling, which would split Ir 5d."], "values": {"filled_shells": {"Ir 5d": {"electrons_per_atom": 8.1, "centre_eV": -3.99, "lower_mark_eV": -6.8, "upper_mark_eV": -2.0}, "Ga 4s": {"electrons_per_atom": 1.0, "centre_eV": -9.01, "lower_mark_eV": -11.7, "upper_mark_eV": -4.9}, "Ga 4p": {"electrons_per_atom": 2.2, "centre_eV": -5.86, "lower_mark_eV": -10.1, "upper_mark_eV": -2.4}, "Al 3p": {"electrons_per_atom": 2.1, "centre_eV": -5.77, "lower_mark_eV": -9.7, "upper_mark_eV": -2.4}}, "states_at_the_fermi_level_per_eV_per_atom": 0.24, "mean_states_per_eV_per_atom_in_ranges_from_the_fermi_level": {"−1.5 to 0 eV": 0.15, "−0.3 to 0 eV": 0.18, "0 to 0.3 eV": 0.65, "0 to 1.5 eV": 0.5}, "shares_at_the_fermi_level_percent": {"Ir 5d": 70, "Ga 4p": 10, "Ga 4s": 8, "Al 3p": 4, "the rest": 7}, "states_at_the_fermi_level_per_eV_per_atom_of_its_element": {"Ir 5d": 0.33, "Ga 4s": 0.057, "Ga 4p": 0.073, "Al 3p": 0.062}}, "structure": {"cell": {"a": 3.015, "c": 9.051}, "sites": [["Ir", "1a", 0, 0, 0], ["Ir", "2g", 0, 0, 0.3358], ["Ga", "2h", 0.5, 0.5, 0.1676], ["Al", "1d", 0.5, 0.5, 0.5]], "relaxed_in": "r²SCAN", "starting_structure": "a calculated one from the Alexandria database"}, "ground_state": {"method": "r²SCAN", "program": "our DFT code", "energy_above_hull_meV_per_atom": 12, "magnetic_order": "none"}, "notes_on_the_results": {"notes": ["Within 1.5 eV of the Fermi level the density of states, per eV and atom and averaged over about 0.1 eV, is highest (0.96) at +0.25 eV. It stays above half of that from +0.12 to +0.72 eV. Within 1.5 eV of the Fermi level it is lowest (0.12) at −0.60 eV."]}, "run_times": {"this_property": ["Our DFT code, r²SCAN single point with density of states (6 atoms, 576 k-points, 3,872-point k-mesh for the density of states): 32 s on 4 vCPUs (AMD EPYC)."]}}